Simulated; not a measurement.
{"formula": "Na2Cd2Se2S", "space_group": "C2/m", "property": "electric field gradients and quadrupole couplings", "method": {"name": "r²SCAN+rVV10", "program": "dft", "known_error": "In our tests on 74 crystals, 83 quadrupole couplings of various elements lay typically 10% from the measured ones, and within 25% four times in five, though small ones can be far off."}, "notes": ["The gradients are for atoms at rest. Vzz is the tensor's principal value of largest size. A coupling is the size of eQVzz/h, for the isotope's tabulated quadrupole moment Q (Stone, IAEA, INDC(NDS)-0833, 2021).", "The remaining notes are on the crystal's structure and ground state.", "The gap in r²SCAN+rVV10 is typically 20 to 30% too narrow, by our tests."], "structure": {"cell": {"a": 13.707, "b": 4.171, "c": 7.098, "beta": 115.62}, "sites": [["Na", "4i", 0.4071, 0, 0.1375], ["Cd", "4i", 0.1813, 0, 0.3039], ["Se", "4i", 0.1947, 0, 0.6941], ["S", "2a", 0, 0, 0]], "relaxed_in": "r²SCAN+rVV10", "starting_structure": "a calculated one from the Alexandria database"}, "values": {"sites": {"Na": {"Vzz_1e21_V_per_m2": 1.29, "asymmetry": 0.2, "Vzz_axis": "at 89° to its shortest bond (to S)", "isotope": "23Na", "quadrupole_coupling_size_MHz": 3.26, "highest_NQR_line_MHz": 1.64}, "Cd": {"Vzz_1e21_V_per_m2": -3.27, "asymmetry": 0.14}, "Se": {"Vzz_1e21_V_per_m2": -4.26, "asymmetry": 0.07}, "S": {"Vzz_1e21_V_per_m2": 12.0, "asymmetry": 0.05, "isotope": "33S", "quadrupole_coupling_size_MHz": 20.1, "highest_NQR_line_MHz": 10.0}}}, "ground_state": {"method": "r²SCAN+rVV10", "program": "dft", "energy_above_hull_meV_per_atom": 51, "magnetic_order": "none"}, "run_times": {"this_property": ["r²SCAN+rVV10 single point with electric field gradients (7 atoms, 225 k-points): 32 s on 4 vCPUs (Intel Xeon)."]}}